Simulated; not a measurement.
{"formula": "RuAs2", "space_group": "Pnnm", "property": "dielectric response", "method": {"name": "r²SCAN perturbation theory, at 0 K", "program": "dft", "known_error": "In our tests against measurements, in r²SCAN, electronic permittivities over 5, in transition metals' compounds, were typically 16% too high (12 crystals), and static ones from 20 to 40 were 16% off (20, mostly measured at room temperature)."}, "notes": ["In our tests on crystals that have gaps under 1.5 eV and no Pb or Bi, the electronic permittivity was up to 40% off.", "The indices and the reflectance, at normal incidence, hold well below the gap and above the vibrations, and the polarisability is by Clausius and Mossotti's relation. A single permittivity is a mean over directions, and the single index and the reflectance follow from the mean electronic permittivity. The principal indices are listed lowest first, and the birefringence is their spread.", "Tensors have x along a and y in the plane of a and b, and a Born tensor is that of the atom at its site's listed position, with a row for each direction of the field.", "The listed frequencies are harmonic, at Γ and transverse, with each degenerate set given once. Stability away from Γ wasn't calculated."], "structure": {"cell": {"a": 5.435, "b": 6.202, "c": 3.001}, "sites": [["Ru", "2a", 0, 0, 0], ["As", "4g", 0.1708, 0.3667, 0]], "relaxed_in": "r²SCAN", "starting_structure": "a measured one from the Crystallography Open Database"}, "values": {"static_permittivity": 31.7, "electronic_permittivity": 19.8, "ionic_permittivity": 11.9, "refractive_index": 4.45, "principal_refractive_indices": [4.057, 4.443, 4.807], "birefringence": 0.75, "reflectance_below_the_gap": 0.4, "electronic_polarisability_Å3_per_formula_unit": 10.4, "static_permittivity_tensor": [[29.5, 0, 0], [0, 31.0, 0], [0, 0, 34.6]], "electronic_permittivity_tensor": [[19.7, 0, 0], [0, 23.1, 0], [0, 0, 16.5]], "born_charges_e": [{"site": "Ru", "mean": -6.01, "tensor": [[-6.02, 0.35, 0], [1.1, -5.18, 0], [0, 0, -6.82]]}, {"site": "As", "mean": 3.0, "tensor": [[3.01, 0.09, 0], [-0.19, 2.59, 0], [0, 0, 3.41]]}], "infrared_active_frequencies_cm-1": [155, 178, 203, 217, 218, 263, 280], "permittivity_that_each_adds": [0.65, 0.74, 6.06, 0.76, 0.09, 2.42, 1.23], "other_optical_frequencies_cm-1": [134, 150, 158, 185, 248, 255, 278, 303], "highest_polar_longitudinal_frequency_cm-1": 311}, "ground_state": {"method": "r²SCAN", "program": "dft", "energy_above_hull_meV_per_atom": 0, "magnetic_order": "none"}, "notes_on_the_results": {"notes": ["Of the 11.9 that the ions add to the mean permittivity, 6.06 comes from the vibration at 203 cm⁻¹ (kinetic energy 60% Ru and 40% As), 2.42 from that at 263 cm⁻¹ (50% Ru and 50% As) and 1.23 from that at 280 cm⁻¹ (58% Ru and 42% As). The lowest vibration that adds 0.1 or more is at 155 cm⁻¹ (79% As and 21% Ru), and adds 0.65. The polar vibrations' mean frequency, weighted by what each adds and taken over inverse squares, is 212 cm⁻¹.", "The lowest optical vibration's kinetic energy is 95% As, and the highest one's 100% As.", "The structure's symmetry forbids piezoelectricity.", "The remaining notes are on the crystal's structure and ground state.", "At its size, the gap in r²SCAN is typically 20 to 40% too narrow, by our tests, and can be under half the real one."]}, "run_times": {"this_property": ["r²SCAN DFPT Γ-point phonons, permittivity and Born charges with their ground state (6 atoms, 224 k-points, 896-point k-mesh for the field's response in a reduced basis): 5.6 min on 16 vCPUs (Intel Xeon)."]}}